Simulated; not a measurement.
{"formula": "Fe3Zn10", "space_group": "Fmm2", "property": "plasma frequency and Fermi velocity", "method": {"name": "r²SCAN", "program": "The DFT code and BoltzTraP2 26.3.1", "known_error": "In our tests on 28 metals, its plasma frequencies missed the measured ones by 13% in the median and were mostly too high, most of all in the magnets Fe and FeSn, at 1.7 and 2.6 times the measured."}, "notes": ["BoltzTraP2 interpolated the bands from 729 irreducible k-points. The sums over the Fermi surface are at 300 K, without spin–orbit coupling. The plasma frequency is Drude's, unscreened. All electrons are taken to have one mean free path λ, which isn't calculated. Correlations that make electrons heavier are left out.", "These are the figures of the magnetic order that is given, and can change much with that order.", "The remaining notes are on the crystal's structure and ground state.", "r²SCAN puts the magnetic metals Cr, Fe and Co too low in energy beside many of their compounds, so one that has been made can seem unstable, most of all where that element is among its competing phases.", "r²SCAN can give a metal moments that are too large, or that the real one lacks, and can choose the wrong order."], "values": {"plasma_frequency_eV": 4.02, "rms_fermi_velocity_1e5_m_per_s": 5.08, "resistivity_times_mean_free_path_1e-16_ohm_m2": 23.3, "lowest_plasma_frequency_eV": 3.98, "highest_plasma_frequency_eV": 4.09, "resistivity_times_mean_free_path_along_best_axis_1e-16_ohm_m2": 21.4, "resistivity_times_mean_free_path_along_worst_axis_1e-16_ohm_m2": 25.3, "spin_polarisation_of_current_percent": 86}, "structure": {"cell": {"a": 12.569, "b": 12.59, "c": 8.918}, "sites": [["Fe", "8c", 0, 0.1631, 0], ["Fe", "8d", 0.1031, 0, 0.0656], ["Fe", "8d", 0.1702, 0, 0.3347], ["Zn", "4a", 0, 0, 0.529], ["Zn", "4a", 0, 0, 0.815], ["Zn", "8c", 0, 0.1035, 0.2721], ["Zn", "8c", 0, 0.1941, 0.7174], ["Zn", "8d", 0.1963, 0, 0.6158], ["Zn", "16e", 0.1256, 0.1771, 0.4752], ["Zn", "16e", 0.178, 0.1295, 0.8646], ["Zn", "16e", 0.1788, 0.1778, 0.1685]], "relaxed_in": "r²SCAN", "starting_structure": "a calculated one from the Materials Project"}, "ground_state": {"method": "r²SCAN", "program": "dft", "energy_above_hull_meV_per_atom": 4, "magnetic_order": "ferromagnetic"}, "notes_on_the_results": {"notes": ["The plasma frequency is 4.09 eV along b, 3.98 along a and 3.98 along c, with a root mean square of 4.02.", "The resistivity times λ is 21.4 × 10⁻¹⁶ Ω m² along b, 23.6 along c and 25.3 along a, with a harmonic mean of 23.3.", "The mean plasma frequency is 3.87 eV for the majority spin and 1.07 eV for the minority spin, which add in squares. In these sums the two spins have 0.08 and 0.25 states per eV and atom, with root-mean-square velocities of 9.94 and 1.55 × 10⁵ m/s. With one relaxation time, the current's spin polarisation is 86%, in favour of the majority spin."]}, "run_times": {"this_property": ["r²SCAN single point with band energies, 8 runs (26 atoms, 256 k-points, spin-polarised): from 1.7 min (bands at 111 k-points) to 8.9 min (bands at 320 k-points) on 16 vCPUs, summing to 36 min.", "BoltzTraP2, band interpolation and Boltzmann transport, 4 runs (26 atoms): from 17 s (15 bands, 46 irreducible k-points) to 38 s (16 bands, 729 irreducible k-points) on 4 vCPUs (Intel Xeon), summing to 1.8 min.", "Together these used 9.6 vCPU-hours."]}}